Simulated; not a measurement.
{"formula": "CsLaTe2", "space_group": "R-3m", "property": "orbital make-up of the electronic states", "method": {"name": "r²SCAN+rVV10, with Löwdin's projections of the states", "program": "our DFT code", "known_error": "In our tests on 61 crystals, our DFT code and VASP agreed within 0.05 eV on a centre and 1 point on a share nine times in ten, but another choice of orbitals often changes a share by 10 to 60% of itself, and typically moves a centre by 0.1 eV, or by 0.3 for an early metal's d and 0.7 for a metal's p."}, "notes": ["Our DFT code projects the states on free atoms' orbitals, made orthogonal by Löwdin's method, and our own script averages over energy, so counts and shares are approximate.", "A shell's centre is the mean energy of the middle 80% of its filled states, over all its element's atoms, and its marks are the means around their 10% and 90% points. Its count includes its share of the bonds, so a formally empty shell has one too.", "Energies are from the valence-band top, and states are counted down to −12 eV, or −17 for Cs 5p, La 5d, Te 5s and Te 5p. A shell may have gaps between its marks, so its centre is a mean and needn't be a level. Weight in a distant band can pull a mark far out, and the centre too.", "The shares of the highest filled and the lowest empty state are means over any states that are degenerate with them. Those within 0.3 eV can differ, since a flatter band nearby can outweigh that state.", "The rest of the states lies in shells that aren't named, such as most elements' outer s, or in no orbital, as between the atoms. Most metals' empty p shells aren't projected on, so their neighbours' counts and shares take in part of that weight.", "The empty d shell of Cs isn't projected on, so the other atoms' shares take in part of that weight.", "The d shell of La is wide enough to take in part of the neighbours' states, so its weight in the filled states can be too high.", "The f shell of La is empty in the free atom, so its count is mixed in from other states, and its weight in the filled states depends much on the projection.", "r²SCAN puts the empty f levels of La too low, so their share of the lowest empty states can be too high.", "These states are calculated without spin–orbit coupling, which would split Cs 5p and Te 5p.", "The remaining notes are on the crystal's structure and ground state.", "The gap in r²SCAN+rVV10 is typically 20 to 30% too narrow, by our tests.", "With spin–orbit coupling a gap in r²SCAN+rVV10 is usually too narrow, so it needn't be nearer the real one than the gap without."], "values": {"filled_shells": {"Cs 5p": {"electrons_per_atom": 6.0, "centre_eV": -8.22, "lower_mark_eV": -8.6, "upper_mark_eV": -8.0}, "La 5d": {"electrons_per_atom": 1.8, "centre_eV": null, "lower_mark_eV": null, "upper_mark_eV": -0.8}, "La 4f": {"electrons_per_atom": 0.2, "centre_eV": -0.64, "lower_mark_eV": -2.6, "upper_mark_eV": -0.2}, "Te 5s": {"electrons_per_atom": 1.8, "centre_eV": -9.67, "lower_mark_eV": -9.9, "upper_mark_eV": -8.8}, "Te 5p": {"electrons_per_atom": 4.8, "centre_eV": -1.14, "lower_mark_eV": -2.0, "upper_mark_eV": -0.4}}, "shares_within_0.3_eV_of_the_valence_band_top_percent": {"Te 5p": 88, "La 4f": 6, "La 5d": 2, "the rest": 3}, "shares_within_0.3_eV_of_the_conduction_band_bottom_percent": {"La 5d": 69, "Te 5p": 6, "La 4f": 4, "the rest": 21}, "shares_of_the_highest_filled_state_percent": {"Te 5p": 90, "La 4f": 9, "the rest": 1}, "shares_of_the_lowest_empty_state_percent": {"La 5d": 71, "Te 5p": 5, "the rest": 24}}, "structure": {"cell": {"a": 4.729, "c": 26.561}, "sites": [["Cs", "3a", 0, 0, 0], ["La", "3b", 0, 0, 0.5], ["Te", "6c", 0, 0, 0.2329]], "relaxed_in": "r²SCAN+rVV10", "starting_structure": "a calculated one, made by putting other elements into a structure from the Materials Project or the Crystallography Open Database and relaxing it with the learned potential PET-OMat"}, "ground_state": {"method": "r²SCAN+rVV10", "program": "our DFT code", "energy_above_hull_meV_per_atom": 0, "magnetic_order": "none"}, "notes_on_the_results": {"notes": ["Part of La 5d lies far down, among the s bands, which pull its lower mark down to −8.2 eV, and can pull its centre too, which comes out at −1.91 eV, so neither is given as a value.", "The highest energy at which Cs 5p holds most of the states is −7.88 eV, and the next band begins 5.40 eV above that."]}, "run_times": {"this_property": ["Our DFT code, r²SCAN+rVV10 single point with density of states (4 atoms, 6×6×6 k-mesh, 14×14×14 k-mesh for the density of states): 18 s on 16 vCPUs (Intel Xeon)."]}}